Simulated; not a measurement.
{"formula": "Ca3Ir2Si3", "space_group": "Pnma", "property": "relaxed structure and formation energy", "method": {"name": "r²SCAN", "program": "dft", "known_error": "On alloys and other crystals with few anions or none in our tests, it missed measured formation enthalpies by 0.05 eV per atom and volumes by 1.5% on average. Its competing phases and elements may have used any of our builds. Put on one zero, their energies agreed within 0.13 meV per atom in nine of ten, but about one magnetic run in fifty ended in another state."}, "notes": ["A learned potential took the relaxation's first steps, and DFT finished it. No distortion of lower symmetry was looked for, except any that an order of spins or orbitals brings, so the crystal may be unstable against one.", "The values with spin–orbit coupling rest on a further run, with no atom moved. All the others leave it out.", "The hull is built from a list of measured and predicted phases of these elements, in the same method. Most of those were relaxed by a learned potential and then loosely by DFT, which in a few left the potential's cell as it was.", "In our tests the cohesive energies of 22 transition metals missed by 0.4 eV per atom on average, and a compound carries its elements' errors in proportion.", "The states at the Fermi level are averaged over about 0.1 eV.", "A label such as Ca1 counts that element's sites, in the structure's order.", "The formation energy is relative to fcc Ca, fcc Ir and diamond Si.", "Our list of phases has no other structure of this formula, so none was compared."], "structure": {"cell": {"a": 7.95, "b": 14.001, "c": 5.859}, "sites": [["Ca", "4c", 0.1931, 0.25, 0.1199], ["Ca", "8d", 0.0463, 0.1138, 0.6234], ["Ir", "8d", 0.1031, 0.5853, 0.8983], ["Si", "4c", 0.3509, 0.25, 0.5704], ["Si", "8d", 0.1827, 0.042, 0.1463]], "relaxed_in": "r²SCAN", "before_relaxation": {"source": "a calculated one from the Alexandria database", "space_group": "Pnma", "cell": {"a": 7.995, "b": 14.092, "c": 5.856}, "sites": [["Ca", "4c", 0.194, 0.25, 0.1177], ["Ca", "8d", 0.0461, 0.1139, 0.6225], ["Ir", "8d", 0.1025, 0.5869, 0.8979], ["Si", "4c", 0.3511, 0.25, 0.5722], ["Si", "8d", 0.1838, 0.0423, 0.1427]]}}, "values": {"formation_energy_eV_per_atom": -0.814, "energy_above_hull_meV_per_atom": 31, "cohesive_energy_eV_per_atom": 5.13, "band_gap_eV": 0.0, "states_at_fermi_level_per_eV_per_atom": 0.54, "unenhanced_sommerfeld_coefficient_mJ_per_K2_per_mol_of_atoms": 1.26, "density_g_per_cm3": 6.0, "volume_Å3_per_atom": 20.38, "magnetic_order": "none", "formation_energy_with_spin_orbit_eV_per_atom": -0.809, "band_gap_with_spin_orbit_eV": 0.0, "states_at_fermi_level_with_spin_orbit_per_eV_per_atom": 0.5, "dimensions_of_bonding": 3, "is_polar": false, "nearest_neighbours_Å": {"Ir–Si": 2.33, "Ca–Si": 2.92}, "neighbours": {"Ca1": "5 Si (3 at 2.92, 1 at 2.94 and 1 at 3.46 Å), 4 Ir (2 at 3.26 and 2 at 3.30 Å) and 6 Ca (2 at 3.67, 2 at 3.68 and 2 at 3.70 Å)", "Ca2": "7 Si at 3.04 to 3.44 Å, 4 Ir at 3.07 to 3.30 Å and 5 Ca at 3.58 to 3.81 Å", "Ir": "4 Si at 2.33 to 2.54 Å, 6 Ca at 3.07 to 3.30 Å and 1 Ir at 3.13 Å", "Si1": "2 Ir at 2.54 Å (130° apart) and 7 Ca at 2.92 to 3.46 Å", "Si2": "3 Ir (1 at 2.33, 1 at 2.37 and 1 at 2.38 Å), 6 Ca at 2.92 to 3.44 Å and 2 Si at 3.33 Å"}, "lowest_mixture_of_other_formulas": [{"formula": "Ca3Ir4Si4", "space_group": "I-43m", "share_of_atoms": 0.688, "formation_energy_eV_per_atom": -0.969, "structure_is_from": "the Materials Project"}, {"formula": "Ca5Si3", "space_group": "I4/mcm", "share_of_atoms": 0.25, "formation_energy_eV_per_atom": -0.564, "structure_is_from": "the Materials Project"}, {"formula": "CaSi", "space_group": "Cmcm", "share_of_atoms": 0.062, "formation_energy_eV_per_atom": -0.609, "structure_is_from": "the Materials Project"}], "energy_above_that_mixture_meV_per_atom": 31}, "notes_on_the_results": {"notes": ["No lower state came from starting with parallel or opposed spins."]}, "run_times": {"relaxation_and_ground_state": ["The learned potential PET-MAD, first guess at the structure, which DFT may not use (32 atoms): 14 s on 4 vCPUs (AMD EPYC).", "r²SCAN single point, 11 runs: from 17 s (32 atoms, 60 k-points, light settings) to 57 s (64 atoms, 32 k-points, spin-polarised, light settings) on 16 vCPUs (Intel Xeon), summing to 7.5 min.", "r²SCAN relaxation (32 atoms, 60 k-points, 7 steps): 59 s on 16 vCPUs (Intel Xeon).", "r²SCAN single point with band energies (32 atoms, 105 k-points, bands at 88 k-points): 85 s on 16 vCPUs (Intel Xeon).", "r²SCAN single point with density of states (32 atoms, 32 k-points, 256-point k-mesh for the density of states): 58 s on 16 vCPUs (Intel Xeon).", "r²SCAN+SOC single point with density of states (32 atoms, 32 k-points, 256-point k-mesh for the density of states): 64 s on 16 vCPUs (AMD EPYC).", "Together these used 3.2 vCPU-hours."]}}